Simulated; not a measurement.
{"formula": "KNa4FeO4", "space_group": "Pbca", "property": "magnetic ground state among collinear orders", "method": {"name": "r²SCAN+U (U = 2.5 eV on Fe)", "program": "dft", "known_error": "On oxides and halides with a U in our tests, it told rightly whether a magnet has a net moment or is an antiferromagnet in 158 of 184, missed measured ordered moments by 0.3 μB on average, and gave an order to 10 of 11 that really have none. Its competing phases and elements may have used any of our builds. Put on one zero, their energies agreed within 0.13 meV per atom in nine of ten, but about one magnetic run in fifty ended in another state."}, "notes": ["The moments are spins alone, and a site's is that within a sphere whose radius is about 0.4 of its atom's shortest bond.", "A label such as O1 counts that element's sites, in the structure's order.", "In our tests on oxides, the gap in r²SCAN with a U missed measured ones by 0.5 eV on average, and was about as often too wide as too narrow."], "caution": "Some of these results are doubtful; see the notes after them.", "structure": {"cell": {"a": 5.963, "b": 18.743, "c": 10.49}, "sites": [["K", "8c", 0.0934, 0.0032, 0.1558], ["Na", "8c", 0.0672, 0.7478, 0.0746], ["Na", "8c", 0.0776, 0.6772, 0.3253], ["Na", "8c", 0.0943, 0.0671, 0.4434], ["Na", "8c", 0.1058, 0.1452, 0.6955], ["Fe", "8c", 0.1996, 0.1284, 0.9621], ["O", "8c", 0.1171, 0.6262, 0.5378], ["O", "8c", 0.1638, 0.5484, 0.8849], ["O", "8c", 0.2024, 0.6359, 0.1345], ["O", "8c", 0.2089, 0.7106, 0.8693]], "relaxed_in": "r²SCAN+U (U = 2.5 eV on Fe)", "starting_structure": "a calculated one from the Materials Project"}, "values": {"magnetic_order": "antiferromagnetic", "kind_of_order_is_decided_in_this_method": true, "net_moment_μB_per_formula_unit": 0.0, "site_moments_μB": {"Fe": [3.69, -3.69], "O1": [0.18, -0.18], "O2": [0.18, -0.18], "O3": [0.17, -0.17], "O4": [0.18, -0.18]}, "list_of_orders": [{"order": "the ground state's order (spins opposed in all of the Fe–Fe pairs at 5.36 Å and all at 5.43 Å)", "energy_meV_per_magnetic_atom": -2.1}, {"order": "spins opposed in all of the Fe–Fe pairs at 5.36 Å and none at 5.43 Å", "energy_meV_per_magnetic_atom": -1.7}, {"order": "spins opposed in 3/4 of the Fe–Fe pairs at 5.36 Å and 3/4 at 5.43 Å", "energy_meV_per_magnetic_atom": -1.6}, {"order": "spins opposed in all of the Fe–Fe pairs at 5.36 Å and half at 5.43 Å", "energy_meV_per_magnetic_atom": -1.5}, {"order": "parallel spins", "energy_meV_per_magnetic_atom": 0}]}, "ground_state": {"method": "r²SCAN+U", "program": "dft", "energy_above_hull_meV_per_atom": 0}, "notes_on_the_results": {"notes": ["By their coarse meshes of k-points, the list's energies can be several meV off.", "Spins are opposed in all of the Fe–Fe pairs at 5.36 Å and in all at 5.43 Å.", "This is the lowest state found from 31 collinear starts. The list's distances and energies, per Fe, are from rougher runs with fewer k-points, on the structure relaxed from parallel spins. With the full k-points, and relaxed only where that promised a gain, this state lies 2.1 meV per Fe below parallel spins. Relaxing this order promised next to no gain, so its structure is the one to which the parallel start relaxed. The list leaves out further states, from −1.5 up."]}}